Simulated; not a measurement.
{"formula": "CsZn2HP2O8", "space_group": "Cmce", "property": "large polarons", "method": {"name": "r²SCAN, by Fröhlich's model and Feynman's solution of it, from the band masses, the Born charges and the vibrations at Γ", "program": "dft", "known_error": "In our tests on six simple semiconductors and halides, the electrons' coupling lay within 20% of the value that follows from measurements in five (listed by Devreese, arXiv:cond-mat/0004497) and was half of it in CuCl (whose measured phonon we took from memory), and holes, edges of d or f bands and compounds of Pb, Bi or Po weren't tested."}, "notes": ["Masses are in electron masses, at the polar phonons' energy from each band edge, and α is the Fröhlich coupling. The model leaves out short-range forces, which can trap a carrier whatever its α.", "Here k is in the reciprocal vectors of the cell that is given.", "The remaining notes are on the crystal's structure and ground state.", "The gap in r²SCAN is typically 20 to 30% too narrow, by our tests."], "caution": "Some of these results are doubtful; see the notes after them.", "structure": {"cell": {"a": 6.572, "b": 15.94, "c": 7.806}, "sites": [["Cs", "4a", 0, 0, 0], ["Zn", "8e", 0.25, 0.2325, 0.25], ["H", "4b", 0.5, 0, 0], ["P", "8f", 0, 0.1426, 0.5416], ["O", "8f", 0, 0.0522, 0.611], ["O", "8f", 0, 0.203, 0.7016], ["O", "16g", 0.1946, 0.1585, 0.4397]], "relaxed_in": "r²SCAN", "starting_structure": "a calculated one from the Materials Project"}, "values": {"electron_frohlich_coupling": null, "electron_polaron_binding_meV": null, "electron_polaron_mass_m_e": null, "hole_frohlich_coupling": null, "hole_polaron_binding_meV": null, "hole_polaron_mass_m_e": null, "mean_longitudinal_polar_phonon_meV": null}, "ground_state": {"method": "r²SCAN", "program": "dft", "energy_above_hull_meV_per_atom": 0, "magnetic_order": "none"}, "notes_on_the_results": {"notes": ["A vibration at Γ is imaginary, at 471i cm⁻¹, so the crystal would distort. That vibration's kinetic energy is 65% H, 21% P and 12% O.", "ε∞ is 2.52. What follows is for the undistorted crystal, and leaves out any vibration that stays imaginary with the long wave's own field. By the others, 1/ε∞ − 1/ε₀, as a mean over directions, is 0.530, which is over 1/ε∞, as it can be only in an unstable crystal. The longitudinal polar modes that screen most lie between 17 and 135 meV. One mean stands for them only roughly. Of all this, only ε∞ counts as a value.", "Electrons, at Γ: the conductivity mass is 0.51, and α uses ⟨√m⟩² = 0.52. Summed over the polar modes, α is 7.10, and with a mean phonon of 46 meV the length √(ħ/2mω) is 12.7 Å. The polaron is bound by 380 meV, and its mass is 8.1. The polaron's binding and mass are unsure, since so strongly coupled a carrier may well trap itself and hop, which a large polaron's model doesn't describe. None of these numbers for the electrons counts as a value, since the crystal would distort.", "Holes, at Γ: the conductivity mass is 4.6, and α uses ⟨√m⟩² = 5.1. Summed over the polar modes, α is 22.22, and with a mean phonon of 48 meV the length √(ħ/2mω) is 4.0 Å. The polaron is bound by 2650 meV, and its mass is 32000. With the band's anisotropy, the coupling is taken to add to the polaron's mass as α = 24.94 would in a round band. By direction and band, the masses run from about 3.1 to 12 or more, so one mass stands for them only roughly. The polaron's binding and mass are unsure, since so strongly coupled a carrier may well trap itself and hop, which a large polaron's model doesn't describe. Another valley at a point near k = (0.37, 1, 0), 0.06 eV further from the gap, is left out. None of these numbers for the holes counts as a value, since the crystal would distort."]}, "run_times": {"this_property": ["r²SCAN DFPT Γ-point phonons, permittivity and Born charges with their ground state (28 atoms, 24 k-points, further k-points of its own for the field's response): 74 s on 16 vCPUs (AMD EPYC).", "r²SCAN single point with band energies (28 atoms, 24 k-points, bands at 56 k-points): 16 s on 16 vCPUs (AMD EPYC).", "r²SCAN single point with band energies, 3 runs (28 atoms, 24 k-points): from 18 s to 21 s (both of those: bands at 10 k-points) on 4 vCPUs (AMD EPYC), summing to 58 s.", "Together these used 28 vCPU-minutes."]}}